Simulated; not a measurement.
{"formula": "Sr2SnO4", "space_group": "P4_2/ncm", "property": "Mössbauer parameters", "of": {"nucleus": "119Sn"}, "method": {"name": "r²SCAN", "program": "dft", "known_error": "In our tests its isomer shifts missed 27 measured ones by 0.12 mm/s on average, and its splittings were typically a quarter off, and too large for tin(II)."}, "notes": ["The parameters are for atoms at rest. The splitting has the sign of eQVzz, for the excited nucleus's tabulated quadrupole moment Q of −132 mb (Stone, IAEA, INDC(NDS)-0833, 2021).", "The isomer shift is against CaSnO₃ or SnO₂, from the density at the nucleus by a straight line that is fitted to measured shifts. How well it ranks similar crystals hasn't been tested.", "Spin–orbit coupling is left out, which can move the gradients at and beside Sn. In our tests it moved some heavy elements' by next to nothing, and Bi's in Bi₂Se₃ by over half.", "The remaining notes are on the crystal's structure and ground state.", "The gap in r²SCAN is typically 20 to 30% too narrow, by our tests."], "structure": {"origin_choice": 2, "cell": {"a": 5.772, "c": 12.501}, "sites": [["Sr", "8i", 0.0117, 0.0117, 0.1468], ["Sn", "4c", 0, 0, 0.5], ["O", "4a", 0.75, 0.25, 0], ["O", "4e", 0.25, 0.25, 0.4752], ["O", "8i", 0.0365, 0.0365, 0.6628]], "relaxed_in": "r²SCAN", "starting_structure": "a calculated one from the Materials Project"}, "values": {"sites": {"Sn": {"isomer_shift_mm_per_s": 0.11, "quadrupole_splitting_mm_per_s": 0.65, "Vzz_1e21_V_per_m2": -7.74, "asymmetry": 0.21, "Vzz_axis": "towards a neighbouring O"}}}, "ground_state": {"method": "r²SCAN", "program": "dft", "energy_above_hull_meV_per_atom": 0, "magnetic_order": "none"}, "notes_on_the_results": {"notes": ["By Löwdin's projections, Sn's valence shell holds 0.74 s and 1.52 p electrons, of which the p orbital along the axis of Vzz holds 0.52 electrons, and the two across it 0.50 each on average. These counts move charge from anions to cations, so they compare only between sites with like neighbours, and to about 0.03 electron. So small an imbalance says little about the gradient. In a few test crystals an s electron was worth about +3.6 mm/s of shift, and a p electron −0.4."]}, "run_times": {"this_property": ["r²SCAN single point with electric field gradients (28 atoms, 100 k-points): 12 s on 4 vCPUs (AMD EPYC).", "r²SCAN single point (28 atoms, 100 k-points): 18 s on 4 vCPUs (AMD EPYC).", "Together these used 2.0 vCPU-minutes."]}}